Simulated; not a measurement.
{"formula": "MoCo2Zn", "space_group": "P4/mmm", "property": "altermagnetism and spin splitting", "method": {"name": "r²SCAN", "program": "dft", "known_error": "Its classing of a given order agreed with a second analysis for all 137 antiferromagnets in our tests, so it is as sure as the calculated order and structure."}, "notes": ["In the calculated order, spins are opposed in all of the Co–Co pairs at 2.77 Å and in none at 3.21 Å. The real crystal's pattern can be another.", "The remaining notes are on the crystal's structure and ground state.", "r²SCAN puts the magnetic metals Cr, Fe and Co too low in energy beside many of their compounds, so one that has been made can seem unstable, most of all where that element is among its competing phases.", "r²SCAN can give a metal moments that are too large, or that the real one lacks, and can choose the wrong order."], "structure": {"cell": {"a": 2.769, "c": 6.578}, "sites": [["Mo", "1a", 0, 0, 0], ["Co", "2h", 0.5, 0.5, 0.2561], ["Zn", "1b", 0, 0, 0.5]], "relaxed_in": "r²SCAN", "starting_structure": "a calculated one from the Alexandria database"}, "values": {"is_altermagnet": false, "largest_spin_moment_within_a_sphere_μB": 1.56}, "ground_state": {"method": "r²SCAN", "program": "dft", "energy_above_hull_meV_per_atom": 72, "magnetic_order": "antiferromagnetic"}, "notes_on_the_results": {"notes": ["It isn't an altermagnet, since a translation takes one spin's atoms to the other's, which makes the two spins' bands the same at every k-point. None of the orders that were searched is one."]}}